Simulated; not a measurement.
{"formula": "LiSrPO4", "space_group": "P6_1", "property": "orbital make-up of the electronic states", "method": {"name": "r²SCAN, with Löwdin's projections of the states", "program": "our DFT code", "known_error": "In our tests on 61 crystals, our DFT code and VASP agreed within 0.05 eV on a centre and 1 point on a share nine times in ten, but another choice of orbitals often changes a share by 10 to 60% of itself, and typically moves a centre by 0.1 eV, or by 0.3 for an early metal's d and 0.7 for a metal's p."}, "notes": ["Our DFT code projects the states on free atoms' orbitals, made orthogonal by Löwdin's method, and our own script averages over energy, so counts and shares are approximate.", "A shell's centre is the mean energy of the middle 80% of its filled states, over all its element's atoms, and its marks are the means around their 10% and 90% points. Its count includes its share of the bonds, so a formally empty shell has one too.", "What a shell has below the lowest energy that is counted, as in the 2s bands of N, O and F, is left out, so its count can be short.", "Energies are from the valence-band top, and states are counted down to −12 eV. A shell may have gaps between its marks, so its centre is a mean and needn't be a level. Weight in a distant band can pull a mark far out, and the centre too.", "The shares of the highest filled and the lowest empty state are means over any states that are degenerate with them. Those within 0.3 eV can differ, since a flatter band nearby can outweigh that state.", "The empty d shell of Sr is projected on for the shares, and not for the counts.", "The d shell of Sr is wide enough to take in part of the neighbours' states, so its weight in the filled states can be too high.", "The remaining notes are on the crystal's structure and ground state.", "The gap in r²SCAN is typically 20 to 30% too narrow, by our tests."], "caution": "Some of these results are doubtful; see the notes after them.", "structure": {"cell": {"a": 4.99, "c": 24.661}, "sites": [["Li", "6a", 0.2802, 0.6108, 0], ["Sr", "6a", 0.0013, 0.0116, 0.3905], ["P", "6a", 0.2918, 0.6801, 0.8005], ["O", "6a", 0.0269, 0.3389, 0.3055], ["O", "6a", 0.0949, 0.6003, 0.1776], ["O", "6a", 0.1032, 0.7499, 0.4742], ["O", "6a", 0.1911, 0.6155, 0.0771]], "relaxed_in": "r²SCAN", "starting_structure": "a calculated one from the Materials Cloud three-dimensional crystals database, as copied in the data set Massive Atomic Diversity"}, "values": {"filled_shells": {"P 3p": {"electrons_per_atom": 1.1, "centre_eV": -4.5, "lower_mark_eV": -4.9, "upper_mark_eV": -3.0}, "O 2p": {"electrons_per_atom": 5.2, "centre_eV": -2.18, "lower_mark_eV": -5.2, "upper_mark_eV": -0.2}}, "shares_within_0.3_eV_of_the_valence_band_top_percent": {"O 2p": 97, "Sr 4d": 1, "the rest": 1}, "shares_within_0.3_eV_of_the_conduction_band_bottom_percent": {"Sr 4d": 15, "O 2p": 3, "the rest": 82}, "shares_of_the_highest_filled_state_percent": {"O 2p": 98, "the rest": 1}, "shares_of_the_lowest_empty_state_percent": {"Sr 4d": 12, "O 2p": 1, "the rest": 86}}, "ground_state": {"method": "r²SCAN", "program": "our DFT code", "energy_above_hull_meV_per_atom": 13, "magnetic_order": "none"}, "notes_on_the_results": {"notes": ["The rest of the states lies in shells that aren't named, such as most elements' outer s, or in no orbital, as between the atoms. At the conduction-band bottom it is so large that the named shells are a poor description. Most metals' empty p shells aren't projected on, so their neighbours' counts and shares take in part of that weight."]}, "run_times": {"this_property": ["Our DFT code, r²SCAN single point with density of states, 2 runs (42 atoms, 108 k-points, 507-point k-mesh for the density of states): 98 s to 1.9 min each on 16 vCPUs (AMD EPYC).", "Of these, the runs added for the analysis of the shells (methods run: r²SCAN) used 26 vCPU-minutes.", "Of these, the runs added for the analysis of the band edges (methods run: r²SCAN) used 30 vCPU-minutes.", "A calculation may also rest on runs that weren't added for it."]}}